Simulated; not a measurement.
{"formula": "Ta3SBr7", "space_group": "Cm", "property": "lattice thermal conductivity", "of": {"temperature_K": 300}, "method": {"name": "the phonons' Boltzmann equation with three-phonon, four-phonon and isotope scattering, and wave-like tunnelling between branches, on forces from r²SCAN+rVV10", "program": "The DFT code, phono3py 4.13 and FourPhonon 1.3, with our own scripts for the force constants", "known_error": "In our test of r²SCAN+rVV10 near 300 K on 14 crystals of layers or chains, and none of molecules, it was typically a factor of 1.4 from the measured value, and mostly too high."}, "notes": ["The crystal is taken as perfectly ordered, and any mixing of its elements on one kind of site, as in a solid solution, would usually lower the conductivity, and greatly if their masses differ widely.", "The conductivity is a mean over directions, for the perfect lattice as it is at 0 K, whether or not that survives to this temperature.", "The force constants were fitted to the forces in 142 randomly displaced supercells, with Born charges found by perturbation theory with r²SCAN.", "Across weak bonds the value is the least sure: in three layered crystals, other random supercells moved it by 11 to 24%, and the ratio of the best direction to the worst by up to 37%.", "The strongest bonds set the cubic forces' share, which says little of a loosely held atom.", "The carriers' medians are weighted by the heat that each mode carries, and that of the free path needn't be the product of the other two. These medians follow whichever modes still carry the heat, so more scattering can raise them.", "The carriers' speed along a direction is only its part that way, and the figures that name no direction are of the mean.", "Branches are counted from the lowest at each wavevector.", "The phonons' mesh has 990 wavevectors, and a listed mode's share of the heat is that of all its equivalent wavevectors together. The modes nearest Γ also stand for the longer waves that the mesh misses, so their shares, and those of the lowest frequencies, depend on the mesh.", "Tunnelling between branches is in the conductivity, and is left out of the shares of the heat and of the medians.", "The grains' walls are taken to scatter every phonon. The values by axis within one grain include tunnelling.", "An element's sites are numbered in the order in which the structure lists them.", "Wavevectors q are in the reciprocal axes of the conventional cell.", "The values leave out spin–orbit coupling."], "caution": "The crystal's structure or ground state is in some doubt; see the notes after the results.", "structure": {"cell": {"a": 12.271, "b": 7.081, "c": 8.775, "beta": 133.88}, "sites": [["Ta", "2a", 0, 0, 0], ["Ta", "4b", 0.2015, 0.2007, 0.0014], ["S", "2a", -0.0016, 0, 0.7253], ["Br", "2a", 0.4367, 0, 0.2709], ["Br", "2a", 0.5209, 0, 0.7766], ["Br", "2a", 0.91, 0, 0.2203], ["Br", "4b", 0.1819, 0.2534, 0.2686], ["Br", "4b", 0.2736, 0.2463, 0.7758]], "relaxed_in": "r²SCAN+rVV10", "starting_structure": "a calculated one from the Materials Project"}, "values": {"conductivity_W_per_m_K": 4.3, "conductivity_by_axis_W_per_m_K": {"a": 5.9, "b": 5.9, "c": 3.5}, "principal_conductivities_W_per_m_K": [1.2, 5.9, 5.9], "isotopically_pure_conductivity_W_per_m_K": 4.3, "conductivity_in_100_nm_grains_W_per_m_K": 2.5, "conductivity_by_axis_within_one_100_nm_grain_W_per_m_K": {"a": 3.5, "b": 3.5, "c": 2.0}, "frequency_below_which_heat_is_carried_in_100_nm_grains_cm-1": {"50%": 42, "90%": 111}, "percent_of_heat_by_the_lowest_three_branches_in_100_nm_grains": 84, "lattice_thermal_diffusivity_mm2_per_s": 2.8, "isochoric_heat_capacity_MJ_per_m3_K": 1.56, "heat_carriers": {"median_free_path_nm": 56, "median_speed_km_per_s": 2.1, "median_lifetime_ps": 25, "percent_of_heat_capacity_that_carries_half_the_heat": 1.3}, "heat_carriers_along_the_best_direction": {"median_speed_km_per_s": 1.9, "median_lifetime_ps": 23, "percent_of_heat_capacity_that_carries_half_the_heat": 0.76}, "heat_carriers_along_the_worst_direction": {"median_speed_km_per_s": 1.2, "median_lifetime_ps": 46, "percent_of_heat_capacity_that_carries_half_the_heat": 0.16}, "frequency_below_which_heat_is_carried_cm-1": {"50%": 34, "90%": 70}, "percent_of_heat_by_frequency_cm-1": {"0 to 20": 20, "20 to 40": 40, "40 to 60": 25, "60 to 80": 7, "80 to 100": 1, "100 to 120": 2, "120 to 140": 3, "over 140": 2}, "percent_of_heat_by_branch": {"1": 26, "2": 29, "3": 36, "4": 0, "5": 1, "6": 1, "7 to 33": 8}, "modes_that_carry_the_most_heat": [{"branch": 3, "at": "q = (0, 1/11, 1/9)", "equivalent_wavevectors": 4, "frequency_cm-1": 19, "speed_km_per_s": 3.5, "lifetime_ps": 81, "percent_of_heat": 2.5}, {"branch": 3, "at": "q = (1/5, 0, −1/9)", "equivalent_wavevectors": 2, "frequency_cm-1": 22, "speed_km_per_s": 4.0, "lifetime_ps": 88, "percent_of_heat": 2.1}, {"branch": 3, "at": "q = (0, 1/11, 0)", "equivalent_wavevectors": 2, "frequency_cm-1": 17, "speed_km_per_s": 4.0, "lifetime_ps": 130, "percent_of_heat": 2.1}, {"branch": 3, "at": "q = (1/5, 0, 0)", "equivalent_wavevectors": 2, "frequency_cm-1": 23, "speed_km_per_s": 3.8, "lifetime_ps": 94, "percent_of_heat": 1.9}, {"branch": 3, "at": "q = (1/5, 1/11, −1/9)", "equivalent_wavevectors": 4, "frequency_cm-1": 28, "speed_km_per_s": 3.9, "lifetime_ps": 39, "percent_of_heat": 1.4}, {"branch": 3, "at": "q = (1/5, 1/11, 0)", "equivalent_wavevectors": 4, "frequency_cm-1": 29, "speed_km_per_s": 3.8, "lifetime_ps": 36, "percent_of_heat": 1.2}, {"branch": 1, "at": "q = (0, 1/11, 1/9)", "equivalent_wavevectors": 4, "frequency_cm-1": 12, "speed_km_per_s": 2.2, "lifetime_ps": 100, "percent_of_heat": 1.2}, {"branch": 2, "at": "q = (1/5, 0, −1/9)", "equivalent_wavevectors": 2, "frequency_cm-1": 13, "speed_km_per_s": 2.4, "lifetime_ps": 140, "percent_of_heat": 1.1}], "heat_capacity_weighted_anharmonic_linewidth_percent_of_frequency": 0.8, "cubic_forces_at_classical_thermal_displacements_percent_of_harmonic": 15, "four_phonon_percent_of_heat_carrying_phonons_scattering": 4, "tunnelling_percent_of_conductivity": 1}, "ground_state": {"method": "r²SCAN+rVV10", "program": "dft", "energy_above_hull_meV_per_atom": 0, "magnetic_order": "none"}, "notes_on_the_results": {"notes": ["The direction of the lowest principal value lies along the normal to a and b.", "The conductivity would be 4% higher without four-phonon scattering, and 4% lower in the relaxation-time approximation.", "Our own correction for the longest sound waves, which phono3py's mesh samples poorly, gives 9% of the conductivity.", "By the fitted force constants, the lowest optical mode at Γ is 73 cm⁻¹, with 97% of its kinetic energy on Br (52% on Br5 and 44% on Br4); and the lowest mode of the waves that double the cell, at q = (0, 0, 1/2), is 20 cm⁻¹, moving the atoms mostly along b, with 50% of its kinetic energy on Ta (33% on Ta2 and 16% on Ta1) and 48% on Br (14% on Br4 and 13% on Br5). Under 40 cm⁻¹ the fit can be off by tens of cm⁻¹, and can hide a weak instability. A mode can be low because its atoms are heavy, so these shares needn't show which atom is held most loosely.", "A separate calculation of its harmonic spectrum, by frozen waves, found no imaginary mode at its own wavevectors.", "The remaining notes are on the crystal's structure and ground state.", "At its size, the gap in r²SCAN+rVV10 is typically 20 to 40% too narrow, by our tests, and can be under half the real one."]}, "run_times": {"this_property": ["Drawing of randomly displaced supercells: 1 s on 4 vCPUs (Intel Xeon).", "r²SCAN+rVV10 single point, 146 runs: from 7 s (33 atoms, 9 k-points) to 22 s (33 atoms, 32 k-points) on 16 vCPUs (AMD EPYC), summing to 29 min.", "r²SCAN DFPT permittivity and Born charges with their ground state (11 atoms, 100 k-points, further k-points of its own for the field's response): 23 s on 16 vCPUs (AMD EPYC).", "phono3py and FourPhonon, phonon Boltzmann transport with three-phonon scattering and randomly sampled four-phonon processes, after a fit of force constants to given forces (11 atoms, 990 three-phonon q-points): 8.3 min on 16 vCPUs (AMD EPYC).", "Together these used 10 vCPU-hours."]}}